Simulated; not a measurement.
{"formula": "Y2CoMnO6", "space_group": "P2_1/c", "property": "surface energy and band edges", "of": {"face": "(1 1 -3)", "termination": "O, with 3 O at 0.21 Å beneath it as cut"}, "method": {"name": "r²SCAN+U (U = 2.3 eV on Co and 1.7 eV on Mn) on a slab", "program": "dft"}, "notes": ["The cut breaks 14.6 Y–O (2.28 to 2.67 Å), 4.9 Co–O (2.09 Å) and 4.9 Mn–O (1.91 Å) bonds per nm², for the two new faces together.", "In the slab, the orbitals that have a U started from the crystal's own filling. The free atoms were slightly shaken. The outer ions' other fillings weren't searched, and one may lie lower.", "The slab is bare and stoichiometric. A learned potential (PET-OMat) chose its cut and starting positions, from which r²SCAN+U relaxed it.", "The remaining notes are on the crystal's structure and ground state.", "In our tests on oxides, the gap in r²SCAN with a U missed measured ones by 0.5 eV on average, and was about as often too wide as too narrow.", "r²SCAN+U can choose the wrong magnetic order, or give one to a crystal that really has none."], "caution": "Some of these results are doubtful; see the notes after them.", "structure": {"cell": {"a": 5.243, "b": 5.578, "c": 9.137, "beta": 124.7}, "sites": [["Y", "4e", 0.2294, 0.0718, 0.749], ["Co", "2a", 0, 0, 0], ["Mn", "2d", 0.5, 0, 0.5], ["O", "4e", 0.1517, 0.186, 0.4481], ["O", "4e", 0.2616, 0.7095, 0.4417], ["O", "4e", 0.3679, 0.0377, 0.2592]], "relaxed_in": "r²SCAN+U (U = 2.3 eV on Co and 1.7 eV on Mn)", "starting_structure": "a calculated one from the Materials Project", "slab": {"atoms": 80, "thickness_A": 10.7, "surface_cell": {"a": 7.66, "b": 10.75, "gamma": 87.6}}}, "values": {"surface_energy_J_per_m2": null, "ionisation_energy_eV": null, "electron_affinity_eV": null}, "ground_state": {"method": "r²SCAN+U", "program": "dft", "energy_above_hull_meV_per_atom": 0, "magnetic_order": "ferromagnetic"}, "notes_on_the_results": {"notes": ["The slab, or the cell that it's set against, may not have kept the crystal's state of spins and orbitals, since the slab has under a quarter of that cell's gap. So its figures are unreliable, and none is given as a value."], "on_the_method": {"known_error": "None applies, since it gives no value."}}, "run_times": {"this_property": ["The learned potential PET-OMat, first guess at the structure, which DFT may not use (20 atoms): 6 s on 4 vCPUs (Intel Xeon).", "The learned potential PET-OMat, screening and relaxations of candidate slabs, 4 runs: from 1.7 min (at most 96 atoms, 1 face) to 4.8 min (at most 96 atoms, 14 faces) on 16 vCPUs (AMD EPYC), summing to 12 min.", "r²SCAN+U relaxation in a fixed cell, 8 runs (spin-polarised): from 20 s (20 atoms, 60 k-points, 5 steps) to 7.3 min (80 atoms, 6 k-points, cell with vacuum, 6 steps) on 16 vCPUs, summing to 18 min.", "r²SCAN+U single point, 3 runs (20 atoms, spin-polarised): from 18 s (54 k-points) to 47 s (60 k-points) on 4 vCPUs, summing to 87 s.", "r²SCAN+U single point, 7 runs (spin-polarised): from 21 s (40 atoms, 12 k-points, cell with vacuum) to 75 s (80 atoms, 12 k-points, cell with vacuum) on 16 vCPUs, summing to 5.5 min.", "r²SCAN+U single point with band energies (60 atoms, 12 k-points, bands at 29 k-points, spin-polarised, cell with vacuum): 90 s on 16 vCPUs (AMD EPYC).", "r²SCAN+U single point with band energies (20 atoms, 36 k-points, bands at 1 k-point, spin-polarised): 32 s on 4 vCPUs (Intel Xeon).", "HSE06 single point with band energies (20 atoms, 36 k-points, bands at 5 k-points, spin-polarised): 65 s on 16 vCPUs (Intel Xeon).", "HSE06 single point (40 atoms, 6 k-points, spin-polarised, cell with vacuum): 1.9 h on 16 vCPUs (Intel Xeon).", "Together these used 41 vCPU-hours.", "These runs were for 4 cuts of its faces together."]}}